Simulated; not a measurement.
{"formula": "Te", "space_group": "R-3m", "property": "relaxed structure and formation energy", "method": {"name": "r²SCAN+rVV10", "program": "dft", "known_error": "On elements in our tests, it missed measured volumes by 1.5% on average. Its competing phases and elements may have used any of our builds. Put on one zero, their energies agreed within 0.13 meV per atom in nine of ten, but about one magnetic run in fifty ended in another state."}, "notes": ["A learned potential took the relaxation's first steps, and DFT finished it. No distortion of lower symmetry was looked for, except any that an order of spins or orbitals brings, so the crystal may be unstable against one.", "The values with spin–orbit coupling rest on a further run, with no atom moved. All the others leave it out.", "The hull is built from a list of measured and predicted phases of these elements, in the same method. Most of those were relaxed by a learned potential and then loosely by DFT, which in a few left the potential's cell as it was.", "The states at the Fermi level are averaged over about 0.1 eV.", "The formation energy is relative to trigonal Te."], "structure": {"cell": {"a": 4.53, "c": 5.378}, "sites": [["Te", "3a", 0, 0, 0]], "relaxed_in": "r²SCAN+rVV10", "before_relaxation": {"source": "a calculated one from the Open Quantum Materials Database", "space_group": "R-3m", "cell": {"a": 4.653, "c": 5.208}, "sites": [["Te", "3a", 0, 0, 0]]}}, "values": {"formation_energy_eV_per_atom": 0.065, "energy_above_hull_meV_per_atom": 67, "cohesive_energy_eV_per_atom": 2.44, "band_gap_eV": 0.0, "states_at_fermi_level_per_eV_per_atom": 0.54, "unenhanced_sommerfeld_coefficient_mJ_per_K2_per_mol_of_atoms": 1.28, "density_g_per_cm3": 6.65, "volume_Å3_per_atom": 31.87, "magnetic_order": "none", "formation_energy_with_spin_orbit_eV_per_atom": 0.061, "band_gap_with_spin_orbit_eV": 0.0, "states_at_fermi_level_with_spin_orbit_per_eV_per_atom": 0.54, "dimensions_of_bonding": 3, "is_polar": false, "nearest_neighbours_Å": {"Te–Te": 3.17}, "neighbours": {"Te": "6 Te at 3.17 Å"}}, "measured": ["Measured on Te (trigonal, P3121): band gap 0.32 eV (quoted from earlier literature).", "Measured on Te (P3121): band gap 0.33 eV.", "Measured on Te (P3221): band gap 0.33 eV.", "Measured on Te (P3121): cohesive energy 196.73 kJ/mol (enthalpy of atomization at 298 K).", "Measured on Te (P3121): cohesive energy 46 kcal/mol (heat of sublimation).", "Measured on Te (P3121): cohesive energy 196.73 kJ/mol, or 2.039 eV per atom (atomisation enthalpy at 298 K).", "Measured on Te (hexagonal (trigonal symmetry), P3121): density 6.24 g/cm³ (298 K).", "Measured on Te (hexagonal-rhombohedral, P3121): density 6.25 g/cm³.", "Measured on Te (amorphous): density 6 g/cm³ (293 K).", "Measured on Te (amorphous): formation enthalpy 2.7 kcal/mol (298 K, relative to crystalline Te).", "Measured on Te (amorphous): formation enthalpy 2.7 kcal/mol (298 K, amorphous precipitate).", "Measured on Te (P3121): volume 33.99 Å³/atom (diffraction).", "Measured on Te (P3121): volume 34.00 Å³/atom (diffraction)."], "notes_on_the_results": {"notes": ["The crystal lies 67 meV per atom above another structure of this formula, a measured one (COD 9008580) in space group P3_221, whose strongest bonds, judged by their lengths, form chains. That structure has a formation energy of −0.002 eV per atom and 34.4 Å³ per atom, and is listed with 3 atoms in its primitive cell. On its own mesh of k-points, that structure's gap is 0.7 eV in r²SCAN+rVV10 (a full calculation, which looks between those k-points, may find it up to 1 eV narrower, or closed).", "No moments survive from a start with parallel spins."]}, "run_times": {"relaxation_and_ground_state": ["The learned potential PET-MAD, first guess at the structure, which DFT may not use (1 atom): 14 s on 4 vCPUs (Intel Xeon).", "r²SCAN+rVV10 single point (1 atom, 7×7×7 k-mesh, spin-polarised): 5 s on 4 vCPUs (AMD EPYC).", "r²SCAN+rVV10 relaxation, 3 runs (1 atom): from 13 s (3,456 k-points, 4 steps) to 28 s (6,750 k-points, 9 steps) on 4 vCPUs (AMD EPYC), summing to 55 s.", "r²SCAN+rVV10 single point with band energies (1 atom, 1,458 k-points, bands at 663 k-points): 7 s on 4 vCPUs (AMD EPYC).", "r²SCAN+rVV10 single point with density of states (1 atom, 4,394 k-points): 10 s on 4 vCPUs (AMD EPYC).", "r²SCAN+rVV10+SOC single point with density of states (1 atom, 4,394 k-points): 11 s on 16 vCPUs (AMD EPYC).", "Together these used 9.0 vCPU-minutes."]}}